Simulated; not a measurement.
{"formula": "TlMo3Se3", "space_group": "P6_3/m", "property": "surface energy and work function", "of": {"face": "(1 1 -2 0)", "termination": "Se (out of MoSe), with Se at 1.06 Å, Mo (out of MoSe) at 1.50 Å and Se at 1.94 Å beneath it as cut"}, "method": {"name": "r²SCAN on a slab", "program": "dft", "known_error": "In our r²SCAN tests, work functions were 0.2 eV too low on average and up to 0.7 (37 faces of 16 crystals), and five elements' mean surface energies within 21% of measurement; compounds' are untested."}, "notes": ["The surface stress is rough: in our test on one face of a metal, it went from 0.8 to 1.9 N/m with the mesh and the thickness.", "The cut isn't flat, but goes round some atoms.", "The cut breaks 16.9 Tl–Se (3.47 to 3.52 Å) bonds per nm², for the two new faces together.", "The slab is bare and stoichiometric. A learned potential (PET-OMat) chose its cut and starting positions, from which r²SCAN relaxed it. A reconstruction may have been missed, and no other thickness was tried.", "The values leave out spin–orbit coupling."], "caution": "Some of these results are doubtful; see the notes after them.", "structure": {"cell": {"a": 9.14, "c": 4.492}, "sites": [["Tl", "2c", "1/3", "2/3", 0.25], ["Mo", "6h", 0.0313, 0.1799, 0.25], ["Se", "6h", 0.3598, 0.2957, 0.25]], "relaxed_in": "r²SCAN", "starting_structure": "a calculated one from the Materials Project", "slab": {"atoms": 42, "thickness_A": 13.7, "surface_cell": {"a": 4.49, "b": 15.83, "gamma": 90.0}}}, "values": {"surface_energy_J_per_m2": 0.18, "work_function_eV": 4.1, "tensile_surface_stress_averaged_over_directions_N_per_m": 0.1, "outer_atoms_move_out_from_slab_middle_A": {"Se": -0.02}}, "ground_state": {"method": "r²SCAN", "program": "dft", "energy_above_hull_meV_per_atom": 0, "magnetic_order": "none"}, "notes_on_the_results": {"notes": ["The atoms of so soft a crystal can stay where the learned potential left them, with forces under the limit, so the outer atoms' moves are unsure.", "The remaining notes are on the crystal's structure and ground state.", "The ground state's bands, in r²SCAN, touch or overlap only slightly, and that functional can close a real gap."]}, "run_times": {"this_property": ["The learned potential PET-OMat, first guess at the structure, which DFT may not use (14 atoms): 11 s on 4 vCPUs (AMD EPYC).", "The learned potential PET-OMat, screening and relaxations of candidate slabs, 4 runs: from 58 s (at most 128 atoms, 1 face) to 4.7 min (at most 128 atoms, 13 faces) on 16 vCPUs, summing to 12 min.", "r²SCAN relaxation in a fixed cell, 3 runs (cell with vacuum): from 38 s (28 atoms, 36 k-points, 4 steps) to 2.0 min (56 atoms, 18 k-points, 5 steps) on 16 vCPUs (AMD EPYC), summing to 3.7 min.", "r²SCAN single point, 6 runs: from 32 s (14 atoms, 780 k-points) to 2.5 min (56 atoms, 39 k-points, cell with vacuum) on 16 vCPUs (AMD EPYC), summing to 6.0 min.", "r²SCAN single point with band energies, 3 runs (cell with vacuum): from 66 s (28 atoms, 78 k-points, bands at 21 k-points) to 2.9 min (56 atoms, 39 k-points, bands at 15 k-points) on 16 vCPUs (AMD EPYC), summing to 5.6 min.", "Together these used 7.2 vCPU-hours.", "These runs were for 3 cuts of its faces together."]}}